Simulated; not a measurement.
{"step": "CH2CHC* → CHCHC* + H*", "face": "D0₂₃-ZrAl₃(110)", "about": "Part of a network of reactions for the thermal atomic layer deposition of ZrAl3 on itself. The slab was cut from the crystal at rev-vdW-DF2's lattice (a = 4.007, c = 17.296 Å), and is 8.6 Å thick, with its lowest 57% of atoms held and Al outermost. In rev-vdW-DF2 it had the lowest surface energy of 26 endings of 5 low-index faces that aren't polar, each in its smallest cell, at chemical potentials midway between those of the film's equilibria with its two neighbouring solids. In rev-vdW-DF2's tests of this slab with Cl, CO and an adatom, a finer k-mesh than the energies' moved an energy of adsorption by up to 0.03 eV (1.9%), a wider cell (where the site was the same) by 0.01 eV (0.7%), and more held layers by 0.05 eV (3.6%), where the percentages are of those energies' mean size. The film is taken to be this form of the crystal, though it may grow in another, or be amorphous.", "method": "Plane-wave PAW DFT in our DFT code. rev-vdW-DF2 made the structures and vibrations, from starts that learned potentials proposed, and r²SCAN+rVV10, optB88-vdW and RPBE are single points on those structures. optB88-vdW is close kin to rev-vdW-DF2, so their agreement shows little, and RPBE has no dispersion, so it binds large fragments too weakly. A star marks what is adsorbed. Each fragment is alone in its cell on a clean face, where a film that grows is crowded and rough. Energies are electronic, with no zero-point energy unless they say so. The slab is Al66Zr18, with its lowest 48 atoms held, in a cell of 1.47 nm² by 25 Å, with a dipole correction. Its k-mesh is 2×2 shifted for structures and 3×3 shifted for energies, which are extrapolated from a Gaussian smearing of 0.2 eV. Each energy had a search for lower electronic states. rev-vdW-DF2's also tested for a magnet, and the other methods have spin only where it found one. Wavenumbers are with the slab held still, so by the reduced mass the stretch of a bond to one of its atoms is too low, by up to about half where that atom is much the lighter. Reactants and products are each at their lowest found, and apart, from runs that aren't among those timed here. Atoms count as bonded within 1.22 times the sum of their covalent radii plus 0.1 Å, and hollows of different stacking aren't told apart.", "search": "The learned potential PET-MAD began 18 scans and 40 guesses with the bonds half made, and refined the lowest, which it also tried at 24 other places. Another learned potential climbed from 32 copies of the lowest tops. DFT tried 3 of the lowest paths, and a lower one may exist. Moves between sites and conformers are taken to be faster than the step. One calculator jumped between all these structures, which is the likely cause of any warning on its trajectory's energy.", "known_errors": ["Against 15 barriers of small molecules on Ru, Rh, Ir and NiAl, derived from measurements (three are those of functionals that match molecular beams, one of them RPBE), the mean absolute error was 0.41 eV (46% of the mean size) in rev-vdW-DF2, 0.50 (55%) in r²SCAN+rVV10, 0.35 (39%) in optB88-vdW and 0.16 (18%) in RPBE. On average rev-vdW-DF2 put the 7 from the gas 0.56 eV (77%) too low, the 5 splittings on the surface 0.29 eV (31%) too low and the 3 recombinations 0.28 eV (22%) too high. In rev-vdW-DF2, 29 differences between them of over 0.2 eV (0.87 on average) were 58% off, and 86% had the right sign. So rev-vdW-DF2 missed our pass mark (0.2 eV and 25%, with differences under 50% off and 85% right in sign). RPBE met it. Trends between faces are barely tested. No measured case had a halogen, a precursor or a large ligand, or was on Mo or a silicide.", "A random 162 steps were searched again on PET-MAD alone, about three times as hard and from another seed. In rev-vdW-DF2 its top was over 0.1 eV lower (about 14% of a typical barrier) in 24, and that much higher in 11. Only 10 of the lower ones were converged saddles that lead to the products, and those were at most 0.5 eV lower.", "As a test of the program alone, VASP made r²SCAN+rVV10 single points on the same structures for 1099 steps of smaller fragments without spin. Its barriers differed from our DFT code's by a mean 0.004 eV (0.6% of their mean size), and by at most 0.03."], "outcome": "The top is a saddle that was converged on DFT's forces, with a negative curvature along its mode. DFT relaxations from its two sides gave the structures before and after it. Those could stop at 0.05 eV/Å, so either may be a shelf and no true minimum.", "top_above_the_reactants_eV": {"rev-vdW-DF2": 1.3, "r²SCAN+rVV10": 1.38, "optB88-vdW": 1.34, "RPBE": 1.51, "range": "0.21 eV, 15% of their mean size (0.08 eV without RPBE)"}, "reaction_energy_eV": {"rev-vdW-DF2": 0.11, "r²SCAN+rVV10": 0.05, "optB88-vdW": 0.13, "RPBE": 0.16, "range": "0.11 eV, 98% of their mean size (0.08 eV without RPBE)", "signs": "agree"}, "rates": {"about": "By transition-state theory, at kT/h over the highest in free energy of the top and the two sides, with no tunnelling, diffusion or count of equivalent paths. Where two fragments meet, a constant is per site, and is to be multiplied by both coverages. The adsorbate's atoms vibrate harmonically on a rigid slab, with imaginary modes and those under 50 cm⁻¹ raised to that, which understates the entropy of what is loosely bound.", "°C": [200, 300, 400], "forward": {"rev-vdW-DF2_zero_point_change_to_the_top_eV": -0.14, "rev-vdW-DF2_prefactor_over_the_top_at_300_°C_per_s": "4.9e+12", "log10_rate_constant_per_s": {"rev-vdW-DF2": [0.3, 2.5, 4.1], "r²SCAN+rVV10": [-0.6, 1.8, 3.4], "optB88-vdW": [-0.1, 2.2, 3.8], "RPBE": [-2.0, 0.6, 2.4], "range": [2.3, 1.9, 1.7], "range_without_RPBE": [0.9, 0.7, 0.7]}}, "backward": {"rev-vdW-DF2_zero_point_change_to_the_top_eV": 0.0, "rev-vdW-DF2_prefactor_over_the_top_at_300_°C_per_s": "4.6e+12", "log10_rate_constant_per_s": {"rev-vdW-DF2": [0.0, 2.2, 3.7], "r²SCAN+rVV10": [-1.6, 0.9, 2.6], "optB88-vdW": [-0.2, 2.0, 3.6], "RPBE": [-1.8, 0.8, 2.5], "range": [1.8, 1.4, 1.2], "range_without_RPBE": [1.6, 1.3, 1.1]}}}, "in_rev-vdW-DF2": {"apart": {"CH2CHC*": "C to 2 Al and 1 Zr; C to 1 Zr; C to 1 Al", "CHCHC*": "C to 3 Al and 1 Zr; C to 1 Al; C to 2 Al", "H*": "H to 2 Al"}, "along_the_path": {"before": {"eV_against_the_top_on_the_structures_mesh": -1.29, "parting_C4–H5_Å": 1.1, "bonded": "C to 2 Al and 1 Zr; C to 1 Zr; C to 1 Al"}, "top": {"eV_against_the_top_on_the_structures_mesh": 0.0, "parting_C4–H5_Å": 1.53, "bonded": "C to 2 Al and 1 Zr; C to 1 Zr; C to 1 Al and 1 Zr; H to 1 Al and 1 Zr"}, "after": {"eV_against_the_top_on_the_structures_mesh": -0.51, "parting_C4–H5_Å": 2.78, "bonded": "C to 2 Al and 1 Zr; C to 1 Zr; C to 1 Al and 1 Zr; H to 2 Al and 1 Zr"}}, "at_the_top": {"bonds_to_the_slab_Å": {"C1–Al(s)": [1.95, 1.97], "C1–Zr(s)": [2.53], "C2–Zr(s)": [2.5], "C4–Al(s)": [1.97], "C4–Zr(s)": [2.7], "H5–Al(s)": [1.79], "H5–Zr(s)": [2.02]}, "own_bonds_Å": {"C1–C2": 1.41, "C2–H3": 1.11, "C2–C4": 1.45, "C4–H6": 1.11}, "bader_charge_e": -3.1, "bader_charges_e": {"C1": -1.58, "C2": -0.15, "H3": -0.0, "C4": -0.8, "H5": -0.59, "H6": 0.03}, "work_function_eV": {"clean": 4.21, "with_it": 4.22}, "d_band_centre_of_the_bonded_atoms_when_clean_eV": 1.24, "largest_move_of_a_slab_atom_Å": 0.46, "wavenumbers_cm-1": "740i 230 299 311 416 485 523 642 698 750 1074 1102 1180 1235 1313 1405 2882 2893", "structure_Å": "C1 0.00 0.00 0.70; C2 -0.92 0.96 1.18; H3 -1.91 0.66 1.57; C4 -0.63 2.37 1.08; H5 0.24 2.29 -0.18; H6 0.35 2.68 1.47; Zr(s) -1.00 1.16 -1.31; Al(s) 1.74 0.47 -0.08; Al(s) -0.49 -1.70 -0.11; Al(s) -1.84 3.73 0.32; Al(s) 1.15 3.12 -1.47"}}, "run_times": ["a search for a fragment's poses with the learned potential PET-MAD (90 atoms): 632 s on 16 vCPUs (Intel Xeon).", "a search for a step's saddles with the learned potential PET-MAD (90 atoms): 538 s on 16 vCPUs (AMD EPYC).", "rev-vdW-DF2 search for a saddle and its ends in our DFT code, with the learned potential PET-MAD choosing the steps (90 atoms): 827 s on 16 vCPUs (AMD EPYC).", "rev-vdW-DF2 relaxation of a slab in our DFT code (84 atoms): 34 s on 16 vCPUs (Intel Xeon).", "rev-vdW-DF2 single point on a slab in our DFT code, with a search for lower electronic states, 3 runs (84 to 90 atoms): 63 to 435 s each on 16 vCPUs (AMD EPYC, Intel Xeon).", "r²SCAN+rVV10 single point on a slab in our DFT code, with a search for lower electronic states, 2 runs (84 to 90 atoms): 97 to 99 s each on 16 vCPUs (AMD EPYC).", "optB88-vdW single point on a slab in our DFT code, with a search for lower electronic states, 2 runs (84 to 90 atoms): 39 to 56 s each on 16 vCPUs (AMD EPYC).", "RPBE single point on a slab in our DFT code, with a search for lower electronic states, 2 runs (84 to 90 atoms): 31 to 37 s each on 16 vCPUs (AMD EPYC).", "searches for saddles and their ends with a learned potential, and not DFT (90 atoms): 15 s on one shared H100.", "rev-vdW-DF2 force constants of an adsorbate by finite differences in our DFT code (90 atoms): 359 s on 16 vCPUs (AMD EPYC)."]}